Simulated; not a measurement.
{"formula": "CrTi6O12", "space_group": "P-1", "property": "relaxed structure and formation energy", "method": {"name": "r²SCAN+U (U = 1 eV on Cr and 1.4 eV on Ti)", "program": "dft", "known_error": "On oxides and halides with a U in our tests, it missed measured formation enthalpies by 0.03 eV per atom and volumes by 1% on average. Its competing phases and elements may have used any of our builds. Put on one zero, their energies agreed within 0.13 meV per atom in nine of ten, but about one magnetic run in fifty ended in another state."}, "notes": ["A learned potential took the relaxation's first steps, and DFT finished it. No distortion of lower symmetry was looked for, except any that an order of spins or orbitals brings, so the crystal may be unstable against one.", "The hull is built from a list of measured and predicted phases of these elements, in the same method. Most of those were relaxed by a learned potential and then loosely by DFT, which in a few left the potential's cell as it was.", "The energies of the metals with a U, and of O₂, F₂ and Cl₂, each have a shift that is fitted to measured formation enthalpies.", "A label such as Cr1 counts that element's sites, in the structure's order.", "The formation energy is relative to Cr's fitted energy, Ti's fitted energy and O₂'s fitted energy.", "Our list of phases has no other structure of this formula, so none was compared.", "In our tests on oxides, the gap in r²SCAN with a U missed measured ones by 0.5 eV on average, and was about as often too wide as too narrow.", "r²SCAN+U can choose the wrong magnetic order, or give one to a crystal that really has none.", "With a U, an order of the d orbitals can distort a crystal far more than it really does."], "caution": "Some of these results are doubtful; see the notes after them.", "values": {"formation_energy_eV_per_atom": -3.11, "energy_above_hull_meV_per_atom": 18, "band_gap_eV": 0.53, "gap_is_direct": false, "least_direct_gap_eV": 0.58, "density_g_per_cm3": 4.6, "volume_Å3_per_atom": 10.09, "magnetic_order": "ferromagnetic", "kind_of_order_is_decided_in_this_method": true, "net_moment_μB_per_formula_unit": 6.0, "dimensions_of_bonding": 3, "is_polar": false, "nearest_neighbours_Å": {"Ti–O": 1.89, "Cr–O": 1.95}, "neighbours": {"Cr1 and Cr2": "6 O at 1.95 to 2.00 Å [CrO₆ octahedron, angles 80 to 100°]", "Ti1 and Ti3": "7 O at 2.01 to 2.39 Å", "Ti2 and Ti6": "6 O at 1.89 to 2.14 Å [1 more O at 2.73 to 2.80 Å]", "Ti4": "7 O at 1.94 to 2.35 Å", "Ti5": "7 O at 1.99 to 2.25 Å", "O1, O3 and O4": "3 Ti (2 at 1.95 to 2.06 and 1 at 2.35 to 2.39 Å) and 1 Cr at 1.98 to 2.00 Å", "O2 and O8": "2 Ti at 1.89 to 2.02 Å and 1 Cr at 1.97 Å", "O5, O6, O10 and O12": "4 Ti at 1.97 to 2.24 Å", "O7": "3 Ti (1 at 1.94, 1 at 2.07 and 1 at 2.25 Å) and 1 Cr at 1.95 Å", "O9 and O11": "4 Ti at 1.90 to 2.21 Å"}, "shortest_distances_of_other_pairs_Å": {"Ti–Ti": 3.13, "Cr–Ti": 3.19}, "lowest_mixture_of_other_formulas": [{"formula": "Ti3O5", "space_group": "Cmc2_1", "share_of_atoms": 0.632, "formation_energy_eV_per_atom": -3.22, "structure_is_from": "our own calculations"}, {"formula": "TiO2", "space_group": "I4_1/amd", "share_of_atoms": 0.237, "formation_energy_eV_per_atom": -3.301, "structure_is_from": "the Materials Project"}, {"formula": "Cr2O3", "space_group": "R-3c", "share_of_atoms": 0.132, "formation_energy_eV_per_atom": -2.375, "structure_is_from": "the Materials Project"}], "energy_above_that_mixture_meV_per_atom": 18}, "structure": {"cell": {"a": 5.836, "b": 5.886, "c": 11.752, "alpha": 100.12, "beta": 99.38, "gamma": 100.09}, "sites": [["Cr", "1a", 0, 0, 0], ["Cr", "1b", 0, 0, 0.5], ["Ti", "2i", 0.1309, 0.3077, 0.3034], ["Ti", "2i", 0.1467, 0.3197, 0.8015], ["Ti", "2i", 0.3024, 0.614, 0.0695], ["Ti", "2i", 0.3044, 0.6122, 0.5599], ["Ti", "2i", 0.3827, 0.8596, 0.3506], ["Ti", "2i", 0.4004, 0.854, 0.8341], ["O", "2i", 0.0422, 0.9181, 0.3334], ["O", "2i", 0.0825, 0.8776, 0.8479], ["O", "2i", 0.0841, 0.3217, 0.4706], ["O", "2i", 0.0919, 0.3153, 0.9602], ["O", "2i", 0.173, 0.5803, 0.2154], ["O", "2i", 0.1901, 0.5595, 0.7039], ["O", "2i", 0.3158, 0.9319, 0.5358], ["O", "2i", 0.3195, 0.9572, 0.0645], ["O", "2i", 0.4101, 0.1764, 0.7837], ["O", "2i", 0.4291, 0.1807, 0.2971], ["O", "2i", 0.4319, 0.5909, 0.9074], ["O", "2i", 0.439, 0.5794, 0.4154]], "relaxed_in": "r²SCAN+U (U = 1 eV on Cr and 1.4 eV on Ti)", "before_relaxation": {"source": "a calculated one from the Alexandria database", "space_group": "R-3", "cell": {"a": 9.012, "c": 8.247}, "sites": [["Cr", "3a", 0, 0, 0], ["Ti", "18f", 0.0449, 0.2587, 0.6454], ["O", "18f", 0.0262, 0.2069, 0.8834], ["O", "18f", 0.0315, 0.2082, 0.3872]]}}, "notes_on_the_results": {"notes": ["The crystal's relaxation began in space group R-3 with 19 atoms in the primitive cell, and didn't keep that symmetry.", "Through its 6 O, Cr1 shares edges with 2 Ti, and corners with 10 Ti. Through its 6 O, Cr2 shares edges with 6 Ti, and corners with 6 Ti. Through its 6 to 7 O, each Ti shares edges with 0 to 1 Cr and 5 to 8 Ti, and corners with 1 to 2 Cr and 2 to 4 Ti.", "The Ti₃O₅ in the mixture lies 24 meV per atom below a measured form, which is in space group C2/m (COD 2310725).", "The TiO₂ in the mixture lies 8 meV per atom below its usual form, which is in space group P4_2/mnm (COD 9001681).", "Occupations of the d shells' natural orbitals, out of 1 for each spin, with U = 1 eV on Cr and 1.4 eV on Ti: Cr2, majority 0.98 × 3, 0.32, 0.30 and minority 0.24, 0.23, 0.09 × 2, 0.07; Cr1, majority 0.98, 0.97 × 2, 0.32, 0.31 and minority 0.24, 0.23, 0.09 × 2, 0.07; Ti1, majority 0.89, 0.22, 0.21, 0.16, 0.12 and minority 0.20, 0.18, 0.15, 0.10, 0.07; Ti2, majority 0.30, 0.28, 0.21, 0.19, 0.17 and minority 0.29, 0.26, 0.18, 0.14, 0.13. Other sites are left out.", "The electrons with a U may settle in several states, and this is the lowest that a search found in this cell. The orbitals with a U have less symmetry than the starting structure, and the atoms were free to follow.", "The band gap is indirect, from a point near k = (0.38, 0.44, −0.53) to Γ. Both edges of the gap belong to the majority spin. The least direct gap within one spin lies at the zone-boundary point k = (0.5, −0.5, 0.5). Here k is in the reciprocal axes of the conventional cell."]}, "run_times": {"relaxation_and_ground_state": ["The learned potential PET-OMat, first guess at the structure, which DFT may not use (19 atoms): 8 s on 4 vCPUs (AMD EPYC).", "r²SCAN+U single point, 3 runs (19 atoms, spin-polarised): from 14 s (54 k-points) to 14 s (100 k-points, light settings) on 4 vCPUs (AMD EPYC), summing to 42 s.", "r²SCAN+U single point, 42 runs: from 11 s (19 atoms, 160 k-points, spin-polarised, light settings) to 7.2 min (76 atoms, 48 k-points, spin-polarised, light settings) on 16 vCPUs, summing to 71 min.", "r²SCAN+U search for the lowest filling of the orbitals, 2 runs (19 atoms, spin-polarised, light settings): 85 s (3×3×3 k-mesh) and 3.1 min (18 k-points) on 4 vCPUs (AMD EPYC).", "r²SCAN+U search for the lowest filling of the orbitals (76 atoms, 9 k-points, spin-polarised, light settings): 94 s on 16 vCPUs (AMD EPYC).", "r²SCAN+U relaxation, 9 runs (spin-polarised): from 29 s (19 atoms, 250 k-points, 6 steps) to 38 min (76 atoms, 50 k-points, 29 steps) on 16 vCPUs (AMD EPYC), summing to 1.7 h.", "r²SCAN+U single point (19 atoms, 160 k-points, light settings): 26 s on 4 vCPUs (AMD EPYC).", "r²SCAN+U single point, 2 runs (light settings): 37 s (19 atoms, 160 k-points) and 6.2 min (76 atoms, 42 k-points, spin-polarised) on 16 vCPUs (AMD EPYC).", "r²SCAN+U single point, 2 runs (76 atoms, spin-polarised, light settings): 21 min (48 k-points) and 26 min (42 k-points) on 32 vCPUs (AMD EPYC).", "r²SCAN+U single point, with its SCF unconverged, 2 runs (76 atoms, spin-polarised, light settings): 15 min (42 k-points) and 21 min (48 k-points) on 16 vCPUs (AMD EPYC).", "r²SCAN+U single point, 14 runs (spin-polarised): from 29 s (38 atoms, 84 k-points, light settings) to 2.8 min (38 atoms, 120 k-points) on 16 vCPUs (AMD EPYC), summing to 15 min.", "r²SCAN+U relaxation, 2 runs (spin-polarised): 34 s (19 atoms, 250 k-points, 5 steps) and 3.2 min (38 atoms, 120 k-points, 15 steps) on 16 vCPUs (AMD EPYC).", "r²SCAN+U single point with band energies, 2 runs (38 atoms, 140 k-points, spin-polarised): 88 s (bands at 166 k-points) and 91 s (bands at 53 k-points) on 16 vCPUs (AMD EPYC).", "Together these used 89 vCPU-hours."]}}